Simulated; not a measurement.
{"formula": "Sc2Si2O7", "space_group": "Fd-3m", "property": "point defect", "of": {"defect": "Si on Sc's site"}, "method": {"name": "HSE06 supercell at one k-point, with the atoms held where r²SCAN left them after a search in PBEsol, and corrected for its size", "program": "VASP 6.6.1, with our DFT code for the band gap and the permittivities, and pydefect 0.10.1 for the correction", "known_error": "This sort of defect wasn't checked systematically, but donors' levels deeper than 0.1 eV were 0.3 eV from measured ones on average, and anion vacancies' 0.5 eV."}, "notes": ["Charges from +1 to −1 were calculated, in a supercell of 88 atoms whose images lie 9.3 Å apart. There, at one mean-value k-point, away from Γ, VASP relaxed twelve defect structures with PBEsol, and then, with r²SCAN, the best at each charge that the defect held. A relaxation stops, often at its first step in the second functional, once it is predicted to gain under 4 meV more in the first or 8 meV in the second, and that gain is counted. One that runs out of steps may have up to 50 meV left. The size correction (after Kumagai and Oba) uses a static permittivity of 23.", "Only the nearest neighbours are listed, so longer bonds may be left out.", "The remaining notes are on the crystal's structure and ground state.", "The measured crystal that matches it was made under high pressure, and may be only metastable at normal pressure.", "A real form can lie above another if it is made at high pressure or temperature. DFT can also misrank two forms, as r²SCAN puts rutile above anatase, and hcp Co above bcc.", "The gap in r²SCAN is typically 20 to 30% too narrow, by our tests."], "caution": "Some of these results are doubtful; see the notes after them.", "structure": {"origin_choice": 2, "cell": {"a": 9.286}, "sites": [["Sc", "16c", 0, 0, 0], ["Si", "16d", 0.5, 0.5, 0.5], ["O", "8a", 0.125, 0.125, 0.125], ["O", "48f", 0.4261, 0.125, 0.125]], "relaxed_in": "r²SCAN", "starting_structure": "a measured one from the Crystallography Open Database"}, "values": {"host_band_gap_eV": 5.67, "stable_charges": [1, 0, -1], "transition_levels": [{"charges": "+1/0", "above_valence_band_eV": 4.47, "below_conduction_band_eV": 1.21}, {"charges": "0/-1", "above_valence_band_eV": 5.43, "below_conduction_band_eV": 0.24}]}, "ground_state": {"method": "r²SCAN", "program": "our DFT code", "energy_above_hull_meV_per_atom": 68, "magnetic_order": "none"}, "notes_on_the_results": {"notes": ["VASP then ran HSE06 on three of the defect's structures and on the perfect cell, with the atoms held. Those are the states that were stable in r²SCAN or might become so, and the hybrid hasn't tested any other charge. The valence-band top is the perfect cell's highest level, moved by r²SCAN's step from its k-point to the true top, and the gap of 5.7 eV is HSE06's by our DFT code.", "As the Fermi level rises through the gap, the defect's charge goes from +1 to 0, then −1. (+1/0) lies 4.47 eV above the valence-band top and 1.21 eV below the conduction-band bottom. (0/−1) lies 5.43 eV above the valence-band top and 0.24 eV below the conduction-band bottom.", "Counting from the valence-band top, the study from r²SCAN's energies, in the same gap, has (+1/0) at 4.30 eV; (0/−1) at 5.40 eV.", "At a charge of +1, it has 5 O at 1.69 to 1.86 Å, where Sc had 8 O at 2.01 to 2.32 Å (of which 3 O are now 2.91 to 3.20 Å away), and lies 0.7 Å off the site. At a charge of 0, with one unpaired electron and 89% of the atoms' spin on three Sc, it has 5 O at 1.66 to 1.88 Å, where Sc had 8 O at 2.01 to 2.32 Å (of which 3 O are now 2.89 to 3.18 Å away), and lies 0.7 Å off the site. At a charge of −1, it has 5 O at 1.83 to 2.45 Å, where Sc had 8 O at 2.01 to 2.32 Å (of which 3 O are now 2.53 to 2.90 Å away), and lies 0.5 Å off the site.", "At a charge of −1, HSE06 leaves a force of 0.8 eV/Å, net of any in the perfect cell, on an atom, so that state might gain up to some tenths of an eV by relaxing.", "In the study in r²SCAN, the last electron at a charge of −1 is bound hardly more deeply, if at all, than one that traps itself in the perfect crystal, which gains 0.60 eV with its self-interaction avoided. So it may belong or pass to the host, and that charge may not be stable. HSE06 often makes so wide a gap too narrow, by a few tenths of an eV or, in the widest, by over 2 eV, so levels may lie further from one edge or both than is given, and one just inside the true gap may be missed.", "The remaining notes are on the crystal's structure and ground state.", "The crystal lies 68 meV per atom above another structure of this formula, a measured one (COD 1528085) in space group C2/m."]}, "run_times": {"this_property": ["Our DFT code, r²SCAN single point (22 atoms, 4×4×4 k-mesh): 7 s on 4 vCPUs (AMD EPYC).", "Our DFT code, HSE06 single point with band energies (22 atoms, 3×3×3 k-mesh, bands at 3 k-points): 28 s on 16 vCPUs (AMD EPYC).", "Our DFT code, r²SCAN single point with band energies (22 atoms, 5×5×5 k-mesh, bands at 4 k-points): 4 s on 4 vCPUs (Intel Xeon 6975P-C).", "Our DFT code, r²SCAN DFPT Γ-point phonons, permittivity and Born charges with their ground state (22 atoms, 4×4×4 k-mesh, further k-points of its own for the field's response): 33 s on 16 vCPUs (AMD EPYC).", "pydefect, finite-size charge corrections, 12 runs: 2 to 3 s each on 4 vCPUs (AMD EPYC), summing to 27 s.", "Its runs, timed or not, include those on the perfect crystal, and the semilocal search for the defect's structures."]}}